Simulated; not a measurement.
{"formula": "Rb3ScSb2Te6", "space_group": "C2/m", "property": "orbital make-up of the electronic states", "method": {"name": "r²SCAN+rVV10, with Löwdin's projections of the states", "program": "our DFT code", "known_error": "In our tests on 61 crystals, our DFT code and VASP agreed within 0.05 eV on a centre and 1 point on a share nine times in ten, but another choice of orbitals often changes a share by 10 to 60% of itself, and typically moves a centre by 0.1 eV, or by 0.3 for an early metal's d and 0.7 for a metal's p."}, "notes": ["Our DFT code projects the states on free atoms' orbitals, made orthogonal by Löwdin's method, and our own script averages over energy, so counts and shares are approximate.", "A shell's centre is the mean energy of the middle 80% of its filled states, over all its element's atoms, and its marks are the means around their 10% and 90% points. Its count includes its share of the bonds, so a formally empty shell has one too.", "Energies are from the valence-band top, and states are counted down to −17 eV. A shell may have gaps between its marks, so its centre is a mean and needn't be a level. Weight in a distant band can pull a mark far out, and the centre too.", "The shares of the highest filled and the lowest empty state are means over any states that are degenerate with them. Those within 0.3 eV can differ, since a flatter band nearby can outweigh that state.", "The rest of the states lies in shells that aren't named, such as most elements' outer s, or in no orbital, as between the atoms. Most metals' empty p shells aren't projected on, so their neighbours' counts and shares take in part of that weight.", "The d shell of Sc is wide enough to take in part of the neighbours' states, so its weight in the filled states can be too high.", "These states are calculated without spin–orbit coupling, which would split Rb 4p, Sb 5p and Te 5p.", "The remaining notes are on the crystal's structure and ground state.", "The gap in r²SCAN+rVV10 is typically 20 to 30% too narrow, by our tests.", "With spin–orbit coupling a gap in r²SCAN+rVV10 is usually too narrow, so it needn't be nearer the real one than the gap without."], "structure": {"cell": {"a": 7.684, "b": 13.303, "c": 8.79, "beta": 106.93}, "sites": [["Rb", "2a", 0, 0, 0], ["Rb", "4g", 0, 0.3287, 0], ["Sc", "2d", 0, 0.5, 0.5], ["Sb", "4h", 0, 0.1661, 0.5], ["Te", "4i", 0.2436, 0, 0.6969], ["Te", "8j", 0.2259, 0.3389, 0.695]], "relaxed_in": "r²SCAN+rVV10", "starting_structure": "a calculated one from the Alexandria database"}, "values": {"filled_shells": {"Rb 4p": {"electrons_per_atom": 6.0, "centre_eV": -11.52, "lower_mark_eV": -11.8, "upper_mark_eV": -11.1}, "Sc 3d": {"electrons_per_atom": 1.6, "centre_eV": -1.78, "lower_mark_eV": null, "upper_mark_eV": -0.7}, "Sb 5s": {"electrons_per_atom": 2.0, "centre_eV": -8.37, "lower_mark_eV": -11.7, "upper_mark_eV": -1.1}, "Sb 5p": {"electrons_per_atom": 2.6, "centre_eV": null, "lower_mark_eV": null, "upper_mark_eV": -2.0}, "Te 5s": {"electrons_per_atom": 1.8, "centre_eV": -10.48, "lower_mark_eV": -11.8, "upper_mark_eV": -8.2}, "Te 5p": {"electrons_per_atom": 4.7, "centre_eV": -1.87, "lower_mark_eV": -4.0, "upper_mark_eV": -0.6}}, "shares_within_0.3_eV_of_the_valence_band_top_percent": {"Te 5p": 78, "Sb 5s": 14, "Sc 3d": 3, "Sb 5p": 1, "the rest": 3}, "shares_within_0.3_eV_of_the_conduction_band_bottom_percent": {"Sc 3d": 41, "Sb 5p": 35, "Te 5p": 13, "Te 5s": 3, "the rest": 8}, "shares_of_the_highest_filled_state_percent": {"Te 5p": 82, "Sb 5s": 16, "the rest": 3}, "shares_of_the_lowest_empty_state_percent": {"Sb 5p": 56, "Te 5p": 21, "Te 5s": 12, "the rest": 11}}, "ground_state": {"method": "r²SCAN+rVV10", "program": "our DFT code", "energy_above_hull_meV_per_atom": 0, "magnetic_order": "none"}, "notes_on_the_results": {"notes": ["Part of Sb 5p lies far down, among the s bands, which pull its lower mark down to −8.8 eV, and can pull its centre too, which comes out at −3.64 eV, so neither is given as a value.", "Part of Sc 3d lies far down, among the s bands, which pull its lower mark down to −6.4 eV, so that isn't given as a value.", "The highest energy at which Rb 4p holds most of the states is −11.18 eV, with no empty range between that and the next filled states."]}, "run_times": {"this_property": ["Our DFT code, r²SCAN+rVV10 single point with density of states (12 atoms, 48 k-points, 567-point k-mesh for the density of states): 88 s on 16 vCPUs (Intel Xeon)."]}}